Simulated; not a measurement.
{"material": "Ruddlesden–Popper Sr₂ZrO₄, as a (001) film at 0% biaxial strain", "wanted": "its permittivity, soft modes and gap, as a capacitor's dielectric", "series": ["Ruddlesden–Popper Sr₂MO₄, as a (001) film at 0% biaxial strain: M changes", "Ruddlesden–Popper Sr₂ZrO₄, as a (001) film under biaxial strain: the strain changes", "Ruddlesden–Popper A₂ZrO₄, as a (001) film at 0% biaxial strain: A changes", "Ruddlesden–Popper Srₙ₊₁ZrₙO₃ₙ₊₁, as a (001) film at 0% biaxial strain: n changes"], "method": "Plane-wave PAW DFT in VASP 6.6.1 (a patched build, r10), at 0 K and without spin, in a neutral periodic cell, Sr₈Zr₄O₁₆. It has a cutoff of 600 eV, mostly the GW potentials, a correction for Pulay stress, and 8 k-points, moved a quarter of a step off Γ. The learned potential PET-MAD searched for distortions from 33 shaken starts, and PBEsol relaxed its lowest 2 minima and went on from the lowest. Each functional relaxed the atoms and the lattice itself, and went on downhill wherever a vibration at Γ was unstable, alone or with a strain, whose stiffness was taken from the learned potential. So only distortions with this cell's period were tried. The film is a bulk cell with no surfaces, which can stretch and shear out of its plane. Its strain is counted from the stress-free cell's lattice in the same functional, made tetragonal at its own volume, and is positive in tension. Force constants are by central differences: along all 81 directions in PBEsol, and along the soft and polar ones (14 in r²SCAN+rVV10 and 14 in the LDA) in the others, with PBEsol's between the rest. Optical permittivities and Born charges are by perturbation theory, which VASP doesn't have for meta-GGAs. So each permittivity that is labelled r²SCAN+rVV10 has that functional's structure and forces, but PBEsol's optical part and Born charges on that structure. For fields of 1 MV/cm, the atoms are relaxed at fixed strain under the field's forces on their zero-field Born charges, with the symmetry that the field leaves. Gaps are on a finer mesh through Γ. A hybrid's is for the r²SCAN+rVV10 structure, as PBEsol's gap there plus the hybrid's change from it on a coarse mesh. The dielectric-dependent hybrid is PBE0 with its share of exact exchange set to 1 over PBEsol's mean optical permittivity there.", "definitions": "Permittivities are relative and at fixed strain, for one domain with classical ions at 0 K, and have no part from moving walls, hopping defects or carriers. a, b and c are the conventional axes of the ideal Ruddlesden–Popper structure, as this cell deforms them. Where it shears them, values along a, b and c are along the three perpendicular directions that lie nearest to them. A mean is a third of the trace. A numerical range is for every force constant being 0.1 eV/Å² stiffer or softer, and a permittivity is given as over a value where a direction that carries a dipole is too flat to resolve. The permittivity between two fields is the change in electric displacement over the change in field, each applied to the relaxed cell. An axis's soft mode is the lowest transverse vibration that gives at least a tenth of the ions' permittivity along it, or else the one that gives most. Where several give about a tenth, a slight change in the forces can change which that is. Even with no strain, a film's plane can split equal vibrations, and so their share. Vibrations within 5 per cm of each other count as one. A negative frequency is an imaginary one. A polar distortion is one that allows a polarisation which the ions on their ideal sites wouldn't, and may be only a dopant's off-centring. Shifts are from the nearest ideal sites, less the anions' mean shift. Their polarisation has no part from the electrons, and includes that of the atoms that move around a dopant or vacancy, which isn't ferroelectricity. Space groups hold within 0.012 Å, and coordinations are Hoppe's effective ones. A cell's framework is the bonds of the cations on Zr's sites, up to 1.3 times each one's mean length. The cell counts as its phase while it keeps most of the ideal framework's bonds, gains few others, and keeps roughly its shape, so it may be tilted, distorted, or rebuilt around a dopant.", "known_errors": ["Against measurements, where the first method is judged by marks that were set beforehand. In these checks alone, a cell with any polar distortion counts as having a 1/ε of 0, since none of the measured crystals is ferroelectric.", "1/ε of zirconates, hafnates, scandates and like perovskites at room temperature, in r²SCAN+rVV10, PBEsol and the LDA: 22 values are off by a mean 10%, 13% and 11%, or with signs −2.5%, −8% and −2.3% (mark 20%). That passes.", "1/ε between undoped oxides or their axes, in r²SCAN+rVV10, PBEsol and the LDA: 20 changes are off by 23%, 24% and 26% of their mean size (mark 50%); the sign is right in 20, 20 and 20 of 20 (mark 80%). That passes. Scored again afterwards, with each polar cell's own permittivity: 20 changes are off by 24%, 26% and 26% of their mean size; the sign is right in 20, 19 and 20 of 20.", "Anatase's soft mode under strain, with no measurement on strained rutile, in r²SCAN+rVV10, PBEsol and the LDA: 3 changes are off by 113%, 121% and 62% of their mean size (mark 50%); the sign is right in 3, 3 and 3 of 3 (mark 100%). That misses.", "The permittivity in a field has no check against measurements for such oxides.", "Undoped oxides' soft modes at room temperature, in r²SCAN+rVV10, PBEsol and the LDA: 11 values are off by a mean 17%, 27% and 15%, or with signs −14%, −27% and −9% (mark 15%). That misses.", "Lattice constants from rutile to RuO₂, IrO₂ and SnO₂, in r²SCAN+rVV10, PBEsol and the LDA: 6 changes are off by 10%, 17% and 16% of their mean size (mark 20%); the sign is right in 6, 6 and 6 of 6 (mark 100%). That passes.", "Undoped oxides' lattice constants at room temperature, in r²SCAN+rVV10, PBEsol and the LDA: 12 values are off by a mean 0.2%, 0.3% and 1.2%, or with signs −0.2%, −0.3% and −1.2% (mark 0.5%). That passes.", "Undoped oxides' optical permittivity, which for the first method is PBEsol's on its structure, in r²SCAN+rVV10, PBEsol and the LDA: 7 values are off by a mean 15%, 16% and 15%, or with signs 15%, 16% and 15% (mark 10%). That misses.", "Undoped oxides' gaps, mostly optical ones, in HSE06, the dielectric-dependent hybrid, r²SCAN+rVV10, PBEsol and the LDA: 18 values are off by a mean 8%, 6%, 29%, 42% and 40%, or with signs −2.6%, 3.0%, −29%, −42% and −40% (mark 10%); 11 changes are off by 38%, 20%, 38%, 48% and 43% of their mean size (mark 50%); the sign is right in 10, 11, 10, 9 and 10 of 11 (mark 80%). That passes.", "A ferroelectric cell's permittivity is that of one frozen domain. So a dopant or strain that makes it more polar can lower it here, and yet raise it at room temperature, by bringing the Curie point nearer. No such permittivity has a check against measurements.", "A finer k-mesh moved a soft mode's force constant by up to 0.1 eV/Å² in rutile, anatase and SrTiO₃, which is about 3% of a permittivity of 100, and 30% of one of 1,000. Equivalent axes can differ by as much. Four cases were repeated whole on finer meshes, which moved their gaps by under 1%.", "In the first 63 repeats in Quantum ESPRESSO, with other potentials, PBEsol's 1/ε differed by a median 3%. Soft crystals differed more: KTaO₃'s permittivity was about 330 here and 2,500 there, and BaO's 109 and 75.", "The learned potential slightly favours polar forms. Of the first 135 cells that were searched again from another seed, two ended lower, by 1 and 4 meV per formula unit. "], "static_permittivity_normal_to_the_film": {"r²SCAN+rVV10": 14.7, "PBEsol": 15.4, "LDA": 14.6}, "static_permittivity_along_a_b_c": {"r²SCAN+rVV10": [25.1, 25.1, 14.7], "PBEsol": [27.3, 27.3, 15.4], "LDA": [25.0, 25.0, 14.6]}, "mean_static_permittivity": {"r²SCAN+rVV10": 21.7, "PBEsol": 23.3, "LDA": 21.5}, "optical_permittivity_along_a_b_c": {"PBEsol on the r²SCAN+rVV10 structure": [4.22, 4.22, 4.18], "PBEsol": [4.22, 4.22, 4.17], "LDA": [4.23, 4.23, 4.18]}, "normal to the film": {"static_permittivity's_numerical_range": {"r²SCAN+rVV10": [14.5, 14.8], "PBEsol": [15.2, 15.5], "LDA": [14.4, 14.7]}, "permittivity_between_fields_of_±1_MV_per_cm": {"r²SCAN+rVV10": 14.9, "PBEsol": 15.4, "LDA": 14.6}, "polarisation_gained_in_each_field_uC_per_cm2": {"r²SCAN+rVV10": [1.23, 1.23], "PBEsol": [1.27, 1.27], "LDA": [1.21, 1.21]}, "energy_stored_in_each_field_J_per_cm3": {"r²SCAN+rVV10": [0.62, 0.62], "PBEsol": [0.63, 0.63], "LDA": [0.6, 0.6]}}, "soft_mode_along_a_b_c_per_cm": {"r²SCAN+rVV10": [144, 144, 177], "PBEsol": [136, 136, 168], "LDA": [142, 142, 176]}, "its_share_of_the_ions'_permittivity": {"r²SCAN+rVV10": [0.23, 0.23, 0.29], "PBEsol": [0.24, 0.24, 0.33], "LDA": [0.24, 0.24, 0.32]}, "the_cell's_lowest_and_highest_optical_vibration_per_cm": {"PBEsol": [38, 783]}, "gap_eV": {"r²SCAN+rVV10": 3.9, "PBEsol": 3.31, "LDA": 3.29, "HSE06": 4.95, "dielectric-dependent hybrid": 5.59}, "dielectric-dependent_hybrid's_share_of_exact_exchange": 0.238, "space_group": {"r²SCAN+rVV10": "P4_2/ncm", "PBEsol": "P4_2/ncm", "LDA": "P4_2/ncm"}, "a_b_c_A": {"r²SCAN+rVV10": [4.14, 4.14, 12.509], "PBEsol": [4.139, 4.139, 12.416], "LDA": [4.106, 4.106, 12.28]}, "angles_deg": {"r²SCAN+rVV10": [90.0, 90.0, 90.0], "PBEsol": [90.0, 90.0, 90.0], "LDA": [90.0, 90.0, 90.0]}, "volume_per_formula_unit_A3": {"r²SCAN+rVV10": 107.2, "PBEsol": 106.38, "LDA": 103.51}, "mean_polar_shift_of_Zr_along_a_b_c_A": {"r²SCAN+rVV10": [0.0, 0.0, 0.0], "PBEsol": [0.0, 0.0, 0.0], "LDA": [0.0, 0.0, 0.0]}, "mean_angle_at_the_anions_that_join_octahedra_deg": {"r²SCAN+rVV10": 170.0, "PBEsol": 169.5, "LDA": 169.2}, "as_a_film": {"normal_along_a_b_c": [0.0, 0.0, 1.0], "mean_stress_in_the_plane_GPa": {"r²SCAN+rVV10": 0.0, "PBEsol": 0.0, "LDA": 0.0}, "energy_over_the_stress-free_cell_meV_per_formula_unit": {"r²SCAN+rVV10": -0.1, "PBEsol": 0.0, "LDA": 0.0}}, "what_explains_them_in_r²SCAN+rVV10": {"by_element": {"Sr": {"mean_bond_A": 2.614, "shortest_bond_A": 2.4, "coordination": 6.3, "largest_shift_A": 0.14, "mean_PBEsol_born_charge_along_a_b_c_e": [2.35, 2.35, 2.63]}, "Zr": {"mean_bond_A": 2.09, "shortest_bond_A": 2.07, "coordination": 6.0, "largest_shift_A": 0.0, "mean_PBEsol_born_charge_along_a_b_c_e": [5.85, 5.85, 4.98]}, "O": {"largest_shift_A": 0.42, "mean_PBEsol_born_charge_along_a_b_c_e": [-2.64, -2.64, -2.56]}}, "framework's_bonds": {"ideal": 24, "lost": 0, "new": 0}, "valence_edge": {"over_the_mean_potential_at_the_oxygen_cores_eV": 121.44, "elements'_shares": {"O": 0.94, "Sr": 0.05}}, "conduction_edge": {"over_the_mean_potential_at_the_oxygen_cores_eV": 125.34, "elements'_shares": {"Zr": 0.83, "Sr": 0.14}}}, "changes": {"from": "Ruddlesden–Popper Sr₂ZrO₄, stress-free", "1000 over the mean static permittivity": {"r²SCAN+rVV10": 0.1, "PBEsol": 0.0, "LDA": 0.3, "methods_agree_on_the_sign": "too close to tell"}, "the gap, in eV": {"r²SCAN+rVV10": 0.0, "PBEsol": 0.0, "LDA": 0.0, "HSE06": 0.0, "dielectric-dependent hybrid": 0.0, "methods_agree_on_the_sign": "too close to tell"}}, "r²SCAN+rVV10_structure": {"cell_A": [[4.14, 4.14, 0.0], [4.14, -4.14, 0.0], [0.0, 0.0, -12.509]], "fractional_positions": {"Sr": "0.9849 0.5151 0.1482; 0.0151 0.4849 0.8518; 0.5151 0.9849 0.1482; 0.4849 0.0151 0.8518; 0.9849 0.9849 0.6482; 0.0151 0.0151 0.3518; 0.5151 0.5151 0.6482; 0.4849 0.4849 0.3518", "Zr": "0.0000 0.5000 0.5000; 0.5000 0.0000 0.5000; 0.0000 0.0000 0.0000; 0.5000 0.5000 0.0000", "O": "0.9510 0.5490 0.6647; 0.0490 0.4510 0.3353; 0.2500 0.2500 0.5293; 0.9510 0.9510 0.1647; 0.0490 0.0490 0.8353; 0.5490 0.9510 0.6647; 0.4510 0.0490 0.3353; 0.2500 0.2500 0.0293; 0.2500 0.7500 0.5000; 0.2500 0.7500 0.0000; 0.7500 0.2500 0.5000; 0.7500 0.7500 0.4707; 0.5490 0.5490 0.1647; 0.4510 0.4510 0.8353; 0.7500 0.7500 0.9707; 0.7500 0.2500 0.0000"}}, "run_times": ["a search with the learned potential PET-MAD, 2 runs (28 atoms): 76 to 80 s each on 16 vCPUs (AMD EPYC, Intel Xeon).", "PBEsol relaxation in VASP, 7 runs (28 atoms): 139 to 441 s each on 16 vCPUs (AMD EPYC, Intel Xeon).", "PBEsol forces on displaced atoms in VASP, 4 runs (28 atoms): 768 to 1,008 s each on 16 vCPUs (AMD EPYC).", "r²SCAN+rVV10 relaxation in VASP, 2 runs (28 atoms): 668 to 946 s each on 16 vCPUs (AMD EPYC).", "PBEsol permittivity and Born charges by perturbation theory in VASP, 3 runs (28 atoms): 774 to 1,167 s each on 16 vCPUs (AMD EPYC, Intel Xeon).", "r²SCAN+rVV10 forces on displaced atoms in VASP, 4 runs (28 atoms): 776 to 1,451 s each on 16 vCPUs (AMD EPYC, Intel Xeon).", "r²SCAN+rVV10 relaxation under constant forces in VASP (28 atoms): 920 s on 16 vCPUs (Intel Xeon).", "r²SCAN+rVV10 levels on a fine mesh in VASP (28 atoms): 630 s on 16 vCPUs (AMD EPYC).", "PBEsol relaxation under constant forces in VASP (28 atoms): 245 s on 16 vCPUs (AMD EPYC).", "PBEsol levels on a fine mesh in VASP, 3 runs (28 atoms): 280 to 346 s each on 16 vCPUs (AMD EPYC).", "LDA relaxation in VASP, 2 runs (28 atoms): 195 to 429 s each on 16 vCPUs (AMD EPYC).", "LDA forces on displaced atoms in VASP, 2 runs (28 atoms): 593 to 730 s each on 16 vCPUs (AMD EPYC).", "LDA permittivity and Born charges by perturbation theory in VASP (28 atoms): 1,098 s on 16 vCPUs (AMD EPYC).", "LDA relaxation under constant forces in VASP (28 atoms): 228 s on 16 vCPUs (AMD EPYC).", "LDA levels on a fine mesh in VASP (28 atoms): 336 s on 16 vCPUs (AMD EPYC).", "HSE06 single point in VASP, 2 runs (28 atoms): 1,262 to 1,367 s each on 32 vCPUs (AMD EPYC).", "dielectric-dependent hybrid single point in VASP (28 atoms): 1,261 s on 32 vCPUs (AMD EPYC)."]}